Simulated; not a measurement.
{"formula": "Cu3As", "space_group": "I-43d", "property": "electric field gradients and quadrupole couplings", "method": {"name": "r²SCAN", "program": "dft", "known_error": "In our tests on 74 crystals, 83 quadrupole couplings of various elements lay typically 10% from the measured ones, and within 25% four times in five, though small ones can be far off."}, "notes": ["The gradients are for atoms at rest. Vzz is the tensor's principal value of largest size. A coupling is the size of eQVzz/h, for the isotope's tabulated quadrupole moment Q (Stone, IAEA, INDC(NDS)-0833, 2021)."], "caution": "Some of these results are doubtful; see the notes after them.", "values": {"sites": {"Cu": {"Vzz_1e21_V_per_m2": 1.76, "asymmetry": 0.64, "Vzz_axis": "at 73° to its shortest bond (to As)", "isotope": "63Cu", "quadrupole_coupling_size_MHz": 9.36, "highest_NQR_line_MHz": 4.99}, "As": {"Vzz_1e21_V_per_m2": 5.25, "asymmetry": 0.0, "isotope": "75As", "quadrupole_coupling_size_MHz": 39.5, "highest_NQR_line_MHz": 19.8}}}, "structure": {"cell": {"a": 9.572}, "sites": [["Cu", "48e", 0.0313, 0.1177, 0.6824], ["As", "16c", 0.0335, 0.0335, 0.0335]], "relaxed_in": "r²SCAN", "starting_structure": "a measured one from the Crystallography Open Database"}, "ground_state": {"method": "r²SCAN", "program": "dft", "energy_above_hull_meV_per_atom": 7, "magnetic_order": "none"}, "notes_on_the_results": {"notes": ["By Löwdin's projections, Cu's d orbitals hold 9.78 electrons, and dxy + dx²−y² − (dxz + dyz)/2 − dz² is −0.05, with z along the axis of Vzz. These counts move charge from anions to cations, so they compare only between sites with like neighbours, and to about 0.03 electron. A positive imbalance makes Vzz more positive, but uneven p orbitals, which aren't counted, often outweigh it.", "At As, a coarser mesh of k-points may change the gradient by up to a quarter, or by 0.04 × 10²¹ V/m² where it is small.", "The remaining notes are on the crystal's structure and ground state.", "Learned potentials relaxed some other structures of this formula and put them higher, and DFT didn't calculate them, so one may still be lower."]}, "run_times": {"this_property": ["r²SCAN single point with electric field gradients (32 atoms, 7×7×7 k-mesh): 35 s on 16 vCPUs (AMD EPYC).", "r²SCAN single point with electric field gradients (32 atoms, 5×5×5 k-mesh): 63 s on 4 vCPUs (AMD EPYC).", "r²SCAN single point (32 atoms, 6×6×6 k-mesh): 43 s on 16 vCPUs (AMD EPYC).", "Together these used 25 vCPU-minutes."]}}